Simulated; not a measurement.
{"formula": "GaRuF6", "space_group": "R-3", "property": "infrared spectrum", "method": {"name": "r²SCAN, from the harmonic vibrations at Γ and the Born charges, with those charges from Berry phases, and with the electronic permittivity in HSE06", "program": "dft", "known_error": "In our tests of r²SCAN on 200 measured infrared and Raman lines of 41 crystals, half of the frequencies were within 1.6% and nine in ten within 7%, soft ones worst, but no intensity was compared with a measurement; none of those tests was on a magnet."}, "notes": ["In our tests HSE06's electronic permittivity was 5% below the measured one in MnO, and 7 to 25% below PBEsol+U's in four oxides.", "By symmetry, the optical modes are 3Ag + 3Eg, seen in Raman spectra alone; and 4Au + 4Eu, seen in infrared spectra alone.", "Only a few kinds of bond are examined in naming a mode's motion, so it may also stretch others.", "The lines are at their harmonic, transverse frequencies. Stability away from Γ wasn't calculated. Intensities are areas, averaged over directions and for a mole of the formula as it's written. A relative one has the largest as 100, and is null where symmetry forbids the line. Brackets give the direction of the field that is absorbed. Only the main shares of the kinetic energy are given.", "The remaining notes are on the crystal's structure and ground state.", "r²SCAN can choose the wrong magnetic order, or give one to a crystal that really has none."], "caution": "The crystal's structure or ground state is in some doubt; see the notes after the results.", "values": {"infrared_active_lines": 8, "strongest_line_cm-1": 536, "its_intensity_km_per_mol": 1094, "total_intensity_km_per_mol": 2482, "highest_polar_longitudinal_frequency_cm-1": 655, "lines": [{"frequency_cm-1": 156, "symmetry": "Eg", "relative_intensity": null, "raman_active": true, "kinetic_energy": "F 100%"}, {"frequency_cm-1": 191, "symmetry": "Eu (⊥ c)", "relative_intensity": 6, "raman_active": false, "kinetic_energy": "F 95%"}, {"frequency_cm-1": 231, "symmetry": "Au (∥ c)", "relative_intensity": 7, "raman_active": false, "kinetic_energy": "F 73%, Ru 27%"}, {"frequency_cm-1": 238, "symmetry": "Au (∥ c)", "relative_intensity": 12, "raman_active": false, "kinetic_energy": "Ga 48%, F 47%"}, {"frequency_cm-1": 239, "symmetry": "Eu (⊥ c)", "relative_intensity": 12, "raman_active": false, "kinetic_energy": "Ga 46%, Ru 28%, F 26%"}, {"frequency_cm-1": 260, "symmetry": "Ag", "relative_intensity": null, "raman_active": true, "kinetic_energy": "F 100%"}, {"frequency_cm-1": 282, "symmetry": "Ag", "relative_intensity": null, "raman_active": true, "kinetic_energy": "F 100%"}, {"frequency_cm-1": 315, "symmetry": "Eg", "relative_intensity": null, "raman_active": true, "kinetic_energy": "F 100%"}, {"frequency_cm-1": 394, "symmetry": "Au (∥ c)", "relative_intensity": 0, "raman_active": false, "kinetic_energy": "F 55%, Ga 23%, Ru 22%"}, {"frequency_cm-1": 395, "symmetry": "Eg", "relative_intensity": null, "raman_active": true, "kinetic_energy": "F 100%", "motion": "stretches Ru–F and Ga–F"}, {"frequency_cm-1": 400, "symmetry": "Eu (⊥ c)", "relative_intensity": 26, "raman_active": false, "kinetic_energy": "F 53%, Ru 25%, Ga 22%"}, {"frequency_cm-1": 521, "symmetry": "Au (∥ c)", "relative_intensity": 63, "raman_active": false, "kinetic_energy": "F 85%", "motion": "stretches Ru–F and Ga–F"}, {"frequency_cm-1": 536, "symmetry": "Eu (⊥ c)", "relative_intensity": 100, "raman_active": false, "kinetic_energy": "F 86%", "motion": "stretches Ru–F and Ga–F"}, {"frequency_cm-1": 633, "symmetry": "Ag", "relative_intensity": null, "raman_active": true, "kinetic_energy": "F 100%", "motion": "stretches Ru–F and Ga–F"}]}, "structure": {"cell": {"a": 4.955, "c": 13.423}, "sites": [["Ga", "3a", 0, 0, 0], ["Ru", "3b", 0, 0, 0.5], ["F", "18f", 0.0107, 0.3638, 0.7474]], "relaxed_in": "r²SCAN", "starting_structure": "a calculated one from the Alexandria database"}, "ground_state": {"method": "r²SCAN", "program": "dft", "energy_above_hull_meV_per_atom": 30, "magnetic_order": "ferromagnetic", "kind_of_order_is_decided_in_this_method": false}, "notes_on_the_results": {"notes": ["The Born charges, as means over directions and each element's atoms, are 3.57 for Ga, 3.13 for Ru and −1.12 for F. A line's dipole needn't follow from the mean Born charges, since their principal values run from −2.15 to −0.57 for F.", "The remaining notes are on the crystal's structure and ground state.", "The magnetic order is undecided, since the lowest states are too close to rank with confidence.", "Without a U, the gap in r²SCAN of a compound with moments on an open d shell can be several times too narrow.", "The ground state leaves out spin–orbit coupling, which is strong on Ru, and can change or remove the moments, and with them the order and any gap."]}, "run_times": {"this_property": ["r²SCAN finite-difference Γ-point phonons with their ground state (8 atoms, 245 k-points, spin-polarised): 40 s on 16 vCPUs (AMD EPYC).", "r²SCAN single point with Berry-phase polarisation (8 atoms, 8×8×8 k-mesh, spin-polarised): 9 s on 4 vCPUs (AMD EPYC).", "r²SCAN single point with Berry-phase polarisation, 8 runs (8 atoms, 8×8×8 k-mesh, spin-polarised): 13 to 15 s each on 16 vCPUs (AMD EPYC), summing to 1.8 min.", "HSE06 single point (8 atoms, 98 k-points, spin-polarised): 9 s on 16 vCPUs (AMD EPYC).", "HSE06 DFPT permittivity and Born charges with their ground state (8 atoms, 98 k-points, further k-points of its own for the field's response, spin-polarised): 85 s on 16 vCPUs (AMD EPYC).", "Together these used 65 vCPU-minutes."]}}